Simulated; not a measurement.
{"formula": "Cr2SbTe6", "space_group": "P-31m", "property": "band gap", "method": {"name": "HSE06, without phonons or spin–orbit coupling", "program": "dft", "known_error": "In our tests HSE06 left no gap in two magnets that are measured to have one of about 1 eV or more."}, "notes": ["The calculation keeps the crystal's symmetry, so it could miss a gap that needs orbitals or charges to order, or atoms to pair.", "The remaining notes are on the crystal's structure and ground state.", "r²SCAN+rVV10 can give a metal moments that are too large, or that the real one lacks, and can choose the wrong order."], "structure": {"cell": {"a": 7.146, "c": 5.635}, "sites": [["Cr", "2c", "1/3", "2/3", 0], ["Sb", "1a", 0, 0, 0], ["Te", "6k", 0.3631, 0, 0.2681]], "relaxed_in": "r²SCAN+rVV10", "starting_structure": "a calculated one from the Alexandria database"}, "values": {"band_gap_eV": 0.0}, "ground_state": {"method": "r²SCAN+rVV10", "program": "dft", "energy_above_hull_meV_per_atom": 23, "band_gap_eV": 0.0, "band_gap_with_spin_orbit_eV": 0.0, "magnetic_order": "antiferromagnetic"}, "run_times": {"this_property": ["HSE06 single point with band energies, 2 runs (18 atoms, 48 k-points, bands at 7 k-points, spin-polarised): 1.8 to 1.9 min each on 32 vCPUs (AMD EPYC).", "PBEsol+U single point, 6 runs (18 atoms, 2×2×2 k-mesh, spin-polarised): 11 to 17 s each on 4 vCPUs (AMD EPYC), summing to 87 s.", "PBEsol+U search for the lowest filling of the orbitals (18 atoms, 2×2×2 k-mesh, spin-polarised, light settings): 11 s on 4 vCPUs (AMD EPYC).", "Together these used 2.1 vCPU-hours."]}}